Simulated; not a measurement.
{"material": "amorphous Zr₆₆Al₂₂Ti₁₂ oxide", "nominal_atomic_percent": {"Al": 7.61, "O": 65.4, "Ti": 4.15, "Zr": 22.84}, "how_its_cells_were_made": "The learned potential PET-MAD-S 1.6 cooled 6 melts of about 101 atoms (starting temperature 3600 to 4100 K) at 79 to 90 K/ps, with its pressure corrected to DFT's, to 45% of their starting temperature, and then to 300 K in a few ps. VASP, in r²SCAN+rVV10 without spin, then relaxed each glass's atoms and volume at 0 K. Springs kept the hot anions from pairing. So fast a quench leaves more disorder than a real glass has, and the composition may really crystallise or unmix.", "cell": "Number 1 of 6. One cell's values scatter about the glass's.", "atoms_in_the_cell": {"Al": 8, "O": 66, "Ti": 4, "Zr": 23}, "structure": {"method": "A learned potential's quench, last relaxed in r²SCAN+rVV10 by our DFT code.", "cubic_cell_side_angstrom": 10.512, "positions_angstrom": {"Al": [[9.06, 4.1, 8.29], [10.15, 2.04, 2.47], [7.61, 6.29, 9.85], [5.73, 10.07, 5.18], [7.19, 5.39, 2.03], [7.65, 7.36, 4.74], [7.92, 8.7, 2.29], [1.18, 6.19, 8.84]], "O": [[4.12, 0.02, 5.85], [3.25, 2.96, 0.52], [1.86, 9.58, 2.12], [1.22, 2.03, 1.58], [2.71, 1.75, 3.79], [6.21, 1.49, 0.8], [9.02, 4.05, 6.39], [6.33, 3.25, 6.02], [8.4, 7.58, 6.46], [0.87, 5.08, 5.25], [3.85, 0.46, 1.45], [7.44, 0.04, 9.51], [1.77, 1.97, 9.03], [7.53, 4.96, 8.65], [10.01, 0.72, 10.0], [2.68, 6.89, 9.61], [3.9, 0.51, 9.36], [6.18, 8.47, 5.84], [3.2, 7.02, 2.29], [6.95, 0.23, 6.48], [9.45, 3.62, 10.04], [4.89, 3.03, 2.62], [8.61, 1.56, 1.67], [10.37, 0.5, 3.38], [1.74, 10.24, 7.41], [9.95, 1.02, 6.06], [8.38, 2.21, 4.28], [6.49, 9.23, 1.46], [1.4, 4.71, 10.05], [1.63, 4.65, 2.18], [8.25, 7.82, 9.27], [1.8, 2.1, 6.36], [9.5, 9.7, 7.99], [1.37, 9.49, 10.12], [6.01, 0.77, 3.91], [0.99, 7.42, 7.47], [5.69, 6.35, 7.69], [0.65, 7.16, 2.35], [7.28, 4.24, 3.51], [3.18, 4.37, 4.05], [1.73, 9.94, 4.66], [7.2, 7.14, 2.76], [9.0, 6.12, 4.49], [0.42, 2.8, 4.07], [9.64, 3.85, 2.31], [8.5, 5.94, 0.85], [5.73, 8.91, 8.79], [3.83, 2.96, 7.6], [8.84, 2.23, 8.09], [8.55, 8.83, 3.95], [6.03, 6.6, 0.09], [2.12, 4.9, 7.78], [3.22, 7.09, 5.06], [6.19, 6.23, 4.92], [5.36, 5.54, 2.39], [3.78, 7.99, 7.34], [4.39, 4.67, 9.44], [4.17, 8.5, 0.41], [0.29, 7.09, 10.27], [9.41, 9.05, 1.46], [4.38, 4.97, 6.13], [0.66, 7.69, 4.92], [4.81, 8.96, 3.63], [6.23, 2.74, 9.13], [7.06, 3.83, 1.08], [10.12, 5.51, 8.19]], "Ti": [[2.67, 3.71, 9.24], [0.87, 1.22, 4.86], [2.71, 3.13, 2.46], [4.86, 6.99, 6.11]], "Zr": [[9.3, 4.14, 4.36], [9.8, 9.03, 9.97], [7.94, 1.94, 6.19], [0.11, 9.0, 3.36], [1.91, 6.18, 3.66], [0.09, 0.91, 8.03], [10.32, 4.97, 0.82], [2.5, 3.99, 6.05], [5.17, 7.58, 2.06], [8.12, 1.86, 10.2], [10.04, 6.43, 6.35], [6.89, 2.12, 2.75], [2.13, 8.53, 6.27], [3.36, 0.96, 7.47], [5.33, 4.51, 4.25], [2.19, 0.74, 0.3], [5.54, 10.21, 10.44], [5.69, 4.22, 7.75], [3.42, 10.4, 3.33], [2.01, 7.87, 0.8], [4.59, 7.23, 9.22], [7.48, 9.04, 7.7], [5.3, 3.38, 0.36]]}}, "density": {"method": "The volume that VASP's r²SCAN+rVV10 gave after the learned potential's quench.", "known_error": "It was 4% from the measured density (root mean square) in 45 oxide glasses and dense films.", "g_per_cm3": 5.09}, "thermal_conductivity": {"method": "Calculated by the harmonic theory of Allen and Feldman, in r²SCAN+rVV10 without spin, by our plane-wave PAW DFT code. That relaxed the cell's atoms again at its volume, to 0.003 eV/Å, and found its force constants by perturbation theory, at 500 eV and Γ. They were interpolated to 4×4×4 wavevectors, with the long-ranged forces of the Born charges. A mode's diffusivity sums its couplings to the others by the heat flux, and we gave that sum's delta function a Gaussian's standard deviation of 1.2 meV, which is four spacings of the lower half of the modes. The modes have Bose–Einstein statistics, and the structure is frozen at every temperature. Anharmonicity, the long free paths of sound waves, any electrons' heat and a film's interfaces are left out.", "known_error": "It usually reads low, and it failed its check on films. For about 55 bulk oxide glasses at room temperature, it gave a median 0.8 of the measured value, and 0.65 to 1.1 for eight in ten. About a quarter of those were measured as diffusivities, which we multiplied by our own heat capacities. For 19 oxide and nitride films the median was 0.8 too, but that range was 0.5 to 1.6, and it predicted the changes between one laboratory's films no better than assuming none. In–Zn and In–Ga–Zn oxides read 0.45 to 0.75, and no oxide of Hf or Zr could be checked. Other temperatures are nearly unchecked, and the cold values can be much lower still, as Si₃N₄'s was at 100 K.", "at_300_k_w_per_m_k": 1.12, "along_x_y_and_z_at_300_k_w_per_m_k": [1.13, 1.06, 1.17], "by_temperature_w_per_m_k": {"100 K": 0.494, "150 K": 0.731, "200 K": 0.907, "250 K": 1.03, "300 K": 1.12, "400 K": 1.23, "500 K": 1.29, "600 K": 1.33}}, "dielectric_response": {"method": "Perturbation theory in r²SCAN+rVV10 by our DFT code, on a shifted 2×2×2 mesh, with the ions' part from the harmonic modes at Γ. One soft mode can dominate that part in a cell.", "known_error": "These weren't themselves checked against measurements. In 356 oxide cells both constants were a median 2% above those of a method in VASP, whose static constant erred by about 25% against measured oxides. That one was 1.6 to 1.8 times too high for five of nine films with much La or Zr, and only 0.4 to 0.6 of the four highest measured constants, those of Nb₂O₅, SrTa₂O₆, LaLuO₃ and a bismuth borate.", "electronic_dielectric_constant": 4.59, "static_dielectric_constant": 24.1, "mean_born_charges_e": {"Al": 3.2, "O": -2.47, "Ti": 4.95, "Zr": 5.1}}, "run_times": ["r²SCAN+rVV10 relaxation, perturbation theory with a field and Allen–Feldman sums in our DFT code (101 atoms): 473 s on 16 vCPUs (AMD EPYC)."]}